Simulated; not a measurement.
{"formula": "Sr2P2S6", "space_group": "P2_1/c", "property": "point defect", "of": {"defect": "O on S's site", "site": ["S", "4e", 0.0894, 0.2025, 0.9415]}, "method": {"name": "HSE06 supercell at one k-point, with the atoms held where r²SCAN left them after a search in PBEsol, and corrected for its size", "program": "VASP 6.6.1, with our DFT code for the band gap and the permittivities, and pydefect 0.10.1 for the correction", "known_error": "This sort of defect wasn't checked systematically, but donors' levels deeper than 0.1 eV were 0.3 eV from measured ones on average, and anion vacancies' 0.5 eV."}, "notes": ["An electron that might trap itself beside it wasn't sought. Only the nearest neighbours are listed, so longer bonds may be left out.", "The remaining notes are on the crystal's structure and ground state.", "The gap in r²SCAN is typically 20 to 30% too narrow, by our tests."], "caution": "Some of these results are doubtful; see the notes after them.", "values": {"host_band_gap_eV": 4.27, "stable_charges": null, "transition_levels": [{"charges": "0/-2", "above_valence_band_eV": null, "below_conduction_band_eV": null}]}, "structure": {"cell": {"a": 6.717, "b": 7.632, "c": 11.436, "beta": 124.27}, "sites": [["Sr", "4e", 0.2092, 0.1132, 0.2493], ["P", "4e", 0.1285, 0.6071, 0.0655], ["S", "4e", 0.0894, 0.2025, 0.9415], ["S", "4e", 0.2794, 0.688, 0.9633], ["S", "4e", 0.3602, 0.5037, 0.2589]], "relaxed_in": "r²SCAN", "starting_structure": "a calculated one from the Materials Project"}, "ground_state": {"method": "r²SCAN", "program": "our DFT code", "energy_above_hull_meV_per_atom": 0, "magnetic_order": "none"}, "notes_on_the_results": {"notes": ["Charges from +2 to −2 were calculated, in a supercell of 60 atoms whose images lie 10.2 Å apart. There, at one mean-value k-point, away from Γ, VASP relaxed 19 defect structures with PBEsol, and then, with r²SCAN, the best at each charge that the defect held. A relaxation stops, often at its first step in the second functional, once it is predicted to gain under 4 meV more in the first or 8 meV in the second, and that gain is counted. One that runs out of steps may have up to 50 meV left. The size correction (after Kumagai and Oba) uses a static permittivity of 7.9 to 8.9 by axis. Of three sites it is on the one that is lowest at a charge of 0, by 0.02 and 0.12 eV in PBEsol. Its other charges were started only there, and on another site its levels may differ.", "VASP then ran HSE06 on four of the defect's structures and on the perfect cell, with the atoms held. Those are the states that were stable in r²SCAN or might become so, and the hybrid hasn't tested any other charge. The valence-band top is the perfect cell's highest level, moved by r²SCAN's step from its k-point to the true top, and the gap of 4.3 eV is HSE06's by our DFT code.", "The study in r²SCAN has these doubts. At a charge of −2, but for the move of the conduction-band bottom to HSE06's, electrons are bound hardly more deeply than in the perfect crystal, if at all, and may lie on the host. So that charge isn't counted. A hole traps itself beside it by 0.28 eV, and in the perfect crystal by perhaps 0.19 eV, so the defect hardly binds it, and the energy and levels at a charge of +1 aren't counted. Whether a charge more negative than 0 is stable isn't known, since that turns on an energy that this method can't give. The hybrid ran only on its structures, so a level beside a charge of +1 and −2 isn't settled here either.", "As the Fermi level rises through the gap, the defect's charge seems to go from 0 to −2. (0/−2) isn't settled, and came out 3.73 eV above the valence-band top and 0.54 eV below the conduction-band bottom. It takes more than one electron at once (negative U), and there the charge −1 lies 0.27 eV higher. No positive state was found to be stable in the gap (though the crossing (+1/0) lies only 0.11 eV inside the valence band).", "Counting from the valence-band top, the study from r²SCAN's energies, in the same gap, has (+1/0) at 0.28 eV; (0/−2) at 3.71 eV. That study's energy at a charge of +1 isn't plain r²SCAN's, whose self-interaction tends to spread a carrier. The trapped hole's energy is taken from its orbital, as calculated in the same structure without that carrier. Not all of that study's levels are settled.", "At a charge of 0, it has 1 P at 1.55 Å, where S had 1 P at 2.03 Å, and lies 0.6 Å off the site. At a charge of −2, it has 1 P at 1.58 Å, where S had 1 P at 2.03 Å, and lies 1.0 Å off the site.", "At a charge of −1, HSE06 leaves a force of 0.8 eV/Å, net of any in the perfect cell, on an atom of a localised state that misses being stable by 0.27 eV, so that state might gain up to some tenths of an eV by relaxing.", "HSE06 often makes so wide a gap too narrow, by a few tenths of an eV or, in the widest, by over 2 eV, so levels may lie further from one edge or both than is given, and one just inside the true gap may be missed."]}, "run_times": {"this_property": ["Our DFT code, r²SCAN single point (20 atoms, 24 k-points): 18 s on 4 vCPUs (Intel Xeon Platinum 8259CL).", "Our DFT code, HSE06 single point with band energies (20 atoms, 12 k-points, bands at 1 k-point): 78 s on 16 vCPUs (AMD EPYC).", "Our DFT code, r²SCAN single point with band energies (20 atoms, 36 k-points, bands at 4 k-points): 17 s on 4 vCPUs (AMD EPYC).", "Our DFT code, r²SCAN DFPT Γ-point phonons, permittivity and Born charges with their ground state (20 atoms, 24 k-points, further k-points of its own for the field's response): 48 s on 16 vCPUs (AMD EPYC).", "pydefect, finite-size charge corrections, 32 runs: 2 to 5 s each on 4 vCPUs (AMD EPYC), summing to 93 s.", "Its runs, timed or not, include those on the perfect crystal, and the semilocal search for the defect's structures."]}}